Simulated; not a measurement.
{"subject": "Segregation of N to the coincidence interface of Mo(110) with bcc Ta(110)", "series": ["Guests at the coincidence interface of Mo(110) with bcc Ta(110), in which the guest changes", "N at the interfaces of Mo (bcc), in which the other material or the faces that meet changes"], "method": "Plane-wave PAW r²SCAN, at a cutoff of 510 eV, with no spin–orbit coupling, zero-point energy or entropy. The periodic cell has 87 sites and one guest for every 0.63 nm² of the interface, 8.2 Å from its images. Its size is fixed, and its second interface, whose atoms are held, is 13.6 Å away across the Mo. The learned potential PET-MAD proposed forms at the interface from 86 starts. r²SCAN relaxed 7 of those forms, mostly the likeliest to be lowest. The perfect crystal, in a cell of 128 sites, was searched likewise. The starts had the guest both on sites and in holes, and an atom that it replaces goes to the perfect crystal. The interface has more symmetry than the whole cell, so some of the forms that were relaxed may be near copies. Only the lowest of any that match is listed. A guest beside a vacancy wasn't tried, and a large one may lie lower there. Nor was it tried on the sites of the Ta or inside that, where it may lie lower. Relaxations ran to 0.015 eV/Å, looser than the program's default, on 6 k-points with a Gaussian smearing of 0.25 eV. Each energy is a single point on 38 k-points, at a smearing of 0.15 eV, with a search for lower electronic states, extrapolated to no smearing. In those the program solves a few k-points and interpolates to the rest, which isn't its default, and the search's trials take a coarser mesh. The other cells' meshes are about as dense. The other methods are such single points on r²SCAN's lowest structures, scaled to their own volume of Mo: PBEsol (480 eV, lengths × 0.9932) and RPBE (480 eV, lengths × 1.008). Neighbours are an element's atoms up to 1.25 times as far as its nearest. A segregation energy is a form's energy less that of the guest's lowest form in the perfect crystal, so a negative one means that the interface binds it. Whether the guest would dissolve or precipitate isn't tested.", "known_errors": "In our tests on 6 cases at interfaces, twice the area moved the lowest segregation energy by 0.04 eV on average (8% of the mean size, and at most 0.11 eV), and the change in the work of separation by 0.07 eV on average (8% of the mean size, and at most 0.18 eV). Harder searches on other potentials found a form over 0.05 eV lower, in the bulk or at the interface, in none of 20 random cases, and on the faces in 4 of 20. None of those tests had a compound wire or SiO2. ", "lab_check": "Too few measurements could be compared to pass or fail our segregation energies at interfaces. Against the only one, a loosely measured enthalpy at Al's interface with Al₂O₃, r²SCAN bound the guest too weakly, by 57% of the measured size.", "clean_interface": {"method": "r²SCAN", "surface_cells_of_wire_and_partner": [9, 8], "angle_between_their_shortest_lattice_vectors_deg": 19.5, "wire_strain_percent": 0, "partner_principal_strains_percent": [1.1, 1.1], "wire_thickness_A": 13.6, "partner_thickness_A": 9.3, "wire_atoms_in_a_full_layer": 9, "wire_atoms_added_at_the_interface": 1, "wires_outer_layers": [{"atoms": 1, "spacing_from_the_partners_first_layer_A": 0.08}, {"atoms": 9, "spacing_from_the_partners_first_layer_A": 2.32}], "pairs_across_the_interface": {"Mo-Ta": {"shortest_A": 2.66, "within_3.89_A": {"pairs_per_nm2": 64.9, "mean_A": 3.0}}}, "work_of_separation_J_m2": 5.29, "parted_face": "The faces keep the interface's own arrangement or number of atoms, so they aren't both perfect.", "work_of_adhesion_against_a_perfect_face_J_m2": 5.01, "work_of_parting_one_layer_within_the_wire_J_m2": 6.02, "found_by": "learned potentials' searches over translations and the number of the wire's atoms, with the lowest forms relaxed in r²SCAN. The orientation and termination were chosen, and the interface was kept sharp."}, "doubts": ["Some of these results are doubtful; see the notes after them."], "in_the_perfect_crystal": [{"form": "interstitial", "r²SCAN": {"nearest_site_of_the_clean_cell_A": 1.58, "guest_to_neighbours_A": {"Mo": [1.93, 1.93, 2.19, 2.19, 2.19, 2.19]}, "guest_Voronoi_volume_A3": 9.2, "largest_move_of_the_host_A": 0.35, "guest_Bader_charge_e": -1.54}}, {"form": "in place of Mo", "r²SCAN": {"site_without_the_guest": {"neighbours": "14 Mo at a mean 2.91 Å", "Voronoi_volume_A3": 15.6}, "guest_off_that_site_A": 1.37, "guest_to_neighbours_A": {"Mo": [2.03, 2.12, 2.12, 2.12, 2.12]}, "guest_Voronoi_volume_A3": 12.8, "largest_move_of_the_host_A": 0.25, "guest_Bader_charge_e": -1.41, "above_the_lowest_eV": 1.05}}], "at_the_interface": [{"form": "interstitial, 1.2 Å from the plane, towards the Ta", "r²SCAN": {"nearest_site_of_the_clean_cell_A": 1.62, "guest_to_neighbours_A": {"Ta": [1.98, 1.98, 2.08, 2.08, 2.32], "Mo": [2.39]}, "guest_Voronoi_volume_A3": 9.7, "largest_move_of_the_host_A": 0.39, "guest_Bader_charge_e": -1.78, "segregation_energy_eV": -2.2}}, {"form": "interstitial, 1.2 Å from the plane, towards the Ta", "r²SCAN": {"nearest_site_of_the_clean_cell_A": 1.55, "guest_to_neighbours_A": {"Ta": [1.96, 1.98, 2.08, 2.08, 2.3], "Mo": [2.44]}, "guest_Voronoi_volume_A3": 9.8, "largest_move_of_the_host_A": 0.43, "guest_Bader_charge_e": -1.78, "segregation_energy_eV": -1.98}}, {"form": "interstitial, on the plane", "r²SCAN": {"nearest_site_of_the_clean_cell_A": 1.57, "guest_to_neighbours_A": {"Mo": [1.98, 2.17, 2.2], "Ta": [2.0, 2.14, 2.2]}, "guest_Voronoi_volume_A3": 9.5, "largest_move_of_the_host_A": 0.45, "guest_Bader_charge_e": -1.69, "segregation_energy_eV": -1.59}}, {"form": "interstitial, on the plane", "r²SCAN": {"nearest_site_of_the_clean_cell_A": 1.58, "guest_to_neighbours_A": {"Mo": [1.98, 2.15, 2.17], "Ta": [2.0, 2.16, 2.2]}, "guest_Voronoi_volume_A3": 9.4, "largest_move_of_the_host_A": 0.43, "guest_Bader_charge_e": -1.68, "segregation_energy_eV": -1.51}}], "lowest_form": {"segregation_energy_eV": {"r²SCAN": -2.2, "PBEsol": -1.89, "RPBE": -1.91}, "agreement": "The methods agree on the sign. In r²SCAN, PBEsol and RPBE the interface binds the guest. They span 0.31 eV, or 14% of the largest."}, "cohesion": {"method": "The cell is parted between its two materials by 13 Å of vacuum, with a dipole correction, and relaxed. The change in the work of separation is the guest's energy on the faces less that in its lowest form at the interface (Rice and Wang's measure), so a positive one strengthens it and a negative one embrittles it. This is ideal brittle parting, with no plasticity, and it matters only as far as the guest gathers there. r²SCAN relaxed 4 of the potential's forms on the faces. Places that would also send a loosely bound Mo atom of the face to the perfect crystal aren't counted. The two materials stay joined at the cell's second interface.", "lab_check": "This sort missed its lab check, of the sign of a guest's effect on adhesion. With the guest in the lowest form that counted on either face, r²SCAN (in some cases r²SCAN+rVV10) had the right sign in 12 of 13 cases where it lowers a measured adhesion, and in 6 of 11 where it raises one (3 of 11 before we found values on oxides' faces unsound, and stopped counting them). With the guest kept on the wire's face those were 9 of 13 and 9 of 11. Most of the measurements are loose, and a bare face can be far more reactive than a real one.", "with_the_guest_on_the_face_of_the_wire": {"form": "added, 0.6 Å beneath the outermost plane of the face of Mo, which is only of adatoms, though open to the vacuum", "r²SCAN": {"guest_to_neighbours_A": {"Mo": [1.97, 1.97, 2.02]}, "largest_move_of_the_host_A": 0.23, "guest_Bader_charge_e": -1.29, "change_in_work_function_eV": 0.02, "segregation_energy_eV": -2.48}, "change_in_work_of_separation_eV_per_guest": {"r²SCAN": -0.28, "PBEsol": -0.41, "RPBE": -0.53}, "at_this_coverage": {"r²SCAN": {"J_m2": -0.07, "percent_of_the_clean_work": -1.3}}, "agreement": "The methods agree on the sign. In r²SCAN, PBEsol and RPBE it lowers the work of this parting, which isn't the easiest. They span 0.25 eV, or 47% of the largest."}, "with_the_guest_on_the_face_of_the_other_material": {"form": "added, 0.3 Å beyond the outermost plane of the face of Ta", "r²SCAN": {"guest_to_neighbours_A": {"Ta": [2.02, 2.02, 2.23, 2.24, 2.44]}, "largest_move_of_the_host_A": 0.34, "guest_Bader_charge_e": -1.73, "change_in_work_function_eV": -0.15, "segregation_energy_eV": -3.94}, "change_in_work_of_separation_eV_per_guest": {"r²SCAN": -1.74, "PBEsol": -1.66, "RPBE": -1.7}, "at_this_coverage": {"r²SCAN": {"J_m2": -0.44, "percent_of_the_clean_work": -8.3}}, "agreement": "The methods agree on the sign. In r²SCAN, PBEsol and RPBE it lowers the work of separation of the interface. They span 0.08 eV, or 5% of the largest."}}, "structure": {"about": "The lowest form at the interface, relaxed in r²SCAN, in Å, from the guest outwards. The interface is normal to z.", "cell": [[8.186, 0.0, 0.0], [-2.729, 7.718, 0.0], [-0.627, 1.257, 22.919]], "atoms": "N 0.00 0.00 0.00; Ta -1.18 -1.58 -0.05; Ta 1.16 1.61 -0.03; Ta 1.72 -1.17 -0.10; Ta -1.68 1.23 -0.10; Ta -0.21 0.07 2.31; Mo 0.08 -0.02 -2.39; Ta 2.44 1.04 2.41; Mo -2.63 -0.05 -2.45; Mo -0.79 2.55 -2.44; Ta -0.36 -2.75 2.44; Mo 0.98 -2.60 -2.44; Mo 2.81 -0.01 -2.45; Ta -0.45 2.91 2.36; Ta -3.00 -0.71 2.33; Ta 2.48 -1.92 2.42; Mo -1.73 -2.61 -2.49; Mo 1.93 2.55 -2.48; Ta -3.16 2.13 2.32; Ta -4.37 1.14 -0.14; Ta -2.53 3.79 -0.09; Mo 4.44 -1.40 -0.15; Ta 2.86 -3.71 -0.14; Ta 1.02 -0.85 4.67; Mo -0.80 -1.31 -4.66; Mo 1.01 1.26 -4.66; Mo -3.50 2.51 -2.45; Ta -1.73 1.07 4.64; Mo -1.70 1.25 -4.66; Mo 3.72 -2.58 -2.43; Ta 0.97 2.03 4.66; Mo 1.92 -1.31 -4.65; Ta -1.71 -1.81 4.65; Ta 3.75 0.12 4.65; Mo -3.53 -1.31 -4.66; Mo 0.12 -3.89 -4.66; Ta -1.76 3.97 4.67; Ta -5.22 3.72 -0.20; Mo -4.43 1.25 -4.66; Ta 3.74 -2.79 4.65; Ta 4.96 -3.67 2.37; Mo -2.62 -3.89 -4.67; Mo 2.83 -3.89 -4.66; Mo 0.13 -0.03 -6.88; Ta -0.34 0.23 6.95; Ta -4.50 3.02 4.65; Mo -2.60 -0.03 -6.88; Mo -0.78 2.54 -6.88; Mo 1.03 -2.60 -6.88; Ta 2.33 1.09 6.98; Mo 2.85 -0.03 -6.88; Ta -0.40 -2.77 6.94; Mo -1.70 -2.60 -6.88; Ta 2.42 -1.72 6.95; Mo 1.94 2.54 -6.88; Ta -3.00 -0.94 6.93; Ta -0.52 3.10 6.93; Ta -3.18 1.94 6.95; Mo -3.51 2.54 -6.88; Mo 3.76 -2.60 -6.88; Ta 2.25 3.89 6.95; Mo -0.77 -1.32 -9.11; Mo 1.05 1.25 -9.11; Mo -1.68 1.25 -9.12; Mo 1.96 -1.32 -9.11; Mo 1.33 -0.10 9.35; Mo -1.44 -0.08 9.38; Mo 0.52 2.45 9.30; Mo -3.51 -1.31 -9.11; Mo -0.47 -2.63 9.52; Mo 0.14 -3.89 -9.12; Mo -2.21 2.51 9.38; Mo 2.28 -2.71 9.38; Mo 4.01 -0.02 9.30; Mo -4.41 1.25 -9.11; Mo -3.20 -2.57 9.38; Mo -2.59 -3.89 -9.11; Mo 2.87 -3.89 -9.11; Mo -4.99 2.54 9.35; Mo 0.16 -0.05 -11.32; Mo -2.59 -0.02 -11.32; Mo -0.72 2.51 -11.33; Mo 1.06 -2.61 -11.32; Mo 2.88 -0.03 -11.35; Mo -1.71 -2.58 -11.33; Mo 1.99 2.54 -11.32; Mo -3.49 2.54 -11.32; Mo 3.78 -2.60 -11.32"}, "notes_on_the_results": {"doubts": ["One added Mo atom has entered the first layer of Ta, so this interface isn't quite sharp, and further mixing wasn't tried."]}, "run_times": ["relaxations with the learned potential PET-MAD, which propose the guest's sites, 3 runs (87 to 128 atoms): 62 to 232 s each on 16 vCPUs (AMD EPYC).", "r²SCAN relaxation, 20 runs (86 to 129 atoms): 151 to 1,606 s each on 8 vCPUs (AMD EPYC, Intel Xeon).", "r²SCAN single point, with a search for lower electronic states, in the DFT code, 5 runs (87 to 129 atoms): 35 to 126 s each on one H200.", "PBEsol stresses of the perfect crystal, for its lattice, in the DFT code (1 atoms): 5 s on 16 vCPUs (AMD EPYC).", "PBEsol single point, with a search for lower electronic states, in the DFT code, 2 runs (128 to 129 atoms): 269 to 284 s each on 16 vCPUs (AMD EPYC).", "RPBE stresses of the perfect crystal, for its lattice, in the DFT code (1 atoms): 4 s on 16 vCPUs (AMD EPYC).", "RPBE single point, with a search for lower electronic states, in the DFT code, 2 runs (128 to 129 atoms): 164 to 181 s each on 16 vCPUs (AMD EPYC).", "r²SCAN single point, with a search for lower electronic states, in the DFT code, 7 runs (87 to 88 atoms): 795 to 1,554 s each on 8 vCPUs (AMD EPYC, Intel Xeon).", "PBEsol single point, with a search for lower electronic states, in the DFT code, 2 runs (87 to 88 atoms): 630 to 720 s each on 8 vCPUs (AMD EPYC, Intel Xeon).", "RPBE single point, with a search for lower electronic states, in the DFT code, 2 runs (87 to 88 atoms): 659 to 712 s each on 8 vCPUs (AMD EPYC).", "r²SCAN single point, with a search for lower electronic states, in the DFT code (88 atoms): 3,135 s on 16 vCPUs (Intel Xeon).", "PBEsol single point, with a search for lower electronic states, in the DFT code, 2 runs (87 to 88 atoms): 26 to 28 s each on one H200.", "RPBE single point, with a search for lower electronic states, in the DFT code, 2 runs (87 to 88 atoms): 28 to 32 s each on one H200.", "PBEsol single point, with a search for lower electronic states, in the DFT code (88 atoms): 28 s on one H100.", "RPBE single point, with a search for lower electronic states, in the DFT code (88 atoms): 30 s on one H100."]}